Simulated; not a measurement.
{"series": "A molecule breaks one of a surface atom's bonds (the etchant: HF; the surface: α-cristobalite SiO₂(101) with 4.9 single silanols per nm²; the site: 1; the bond: to *CH₂ (a back bond); the atom's end groups: F₃; the atom's bonds to the solid: 1; the added atom: Si through CH₂)", "what_changes": "the proton's relay", "about": "These values are gathered from the members' own records, and the series may have further members that aren't given here. A pair of members is compared in the methods that have both. The methods disagree on it if two put it in opposite orders, each by more than any stated margin, and it's otherwise too close to tell if one is within that margin. Signs are counted likewise. A percentage is null where the mean size is within the margin. Agreement between methods doesn't show that they're right.", "quantities": [{"quantity": "the barrier from the lowest earlier minimum on the surface to the saddle, in eV", "methods_and_checks": ["Plane-wave PAW DFT on slabs in VASP 6.6.1, with no zero-point terms. A learned potential proposed the structures, r²SCAN+rVV10 converged them, and any other method is a single point on those. Where 17 saddles from the same search were set against experiments, mostly for small molecules on silicon and metals, r²SCAN+rVV10's energy from the gas was off by 0.38 eV on average (70% of their mean size), and too low in 16. Against seven measured activation energies of eliminations from silanes, halodisilanes and germanes in the gas, r²SCAN+rVV10 with zero-point terms was off by 0.18 eV on average (8%), and missed our mark on the changes between like reactions (0.28 eV off, or about 100% of their mean size). On those molecules ωB97M-V (7%) and CCSD(T) (5%) met our marks. The highest step of one atom's removal didn't predict the measured activation energies of eight whole etches of Si and SiO₂, and missed our mark. Three of those, all by halogens or their atoms, had a stage for which no path to a stable product was found, and the other five were off by 0.8 eV on average (about 80%). These checks, and any counts of repeated searches, are from calculations in our DFT code, another code. The quickest 26 of 28 steps that were searched afresh in both codes had the same sort of outcome, though in one a search found only a part of the path. Their r²SCAN+rVV10 barriers and other energies differed by a mean 0.018 eV (under 2%), and by at most 0.05 eV but for two reaction energies (0.13 and 0.28 eV), whose searches probably found different products. The other 2 weren't compared. RPBE has no dispersion term, so can put a state that dispersion binds, as it does a large adsorbed molecule, far too high. The methods' agreement is therefore also counted without it. A value “on a cluster” is a hybrid's on the slab, corrected to the named method on a cluster that is cut from it, and so isn't independent of that hybrid's."], "members": [{"member": "H₂O", "r²SCAN+rVV10": 1.69, "CCSD(T) on a cluster": 2.02, "HSE06-D3(BJ)": 1.94, "rev-vdW-DF2": 1.79, "RPBE": 2.1, "ωB97M-V on a cluster": 1.9}, {"member": "NH₃", "note": "Only a later part of the step has a saddle. In its adsorbed complex a proton is shared or has passed to a base."}, {"member": "none", "r²SCAN+rVV10": 1.98, "CCSD(T) on a cluster": 2.33, "HSE06-D3(BJ)": 2.15, "rev-vdW-DF2": 2.01, "RPBE": 2.17, "ωB97M-V on a cluster": 2.2}], "agreement": {"margin": 0.03, "all methods but CCSD(T) on a cluster and RPBE and ωB97M-V on a cluster": {"on_each_member's_sign": {"agree": 2, "disagree": 0}, "on_each_pair's_order": {"agree": 1, "disagree": 0}}, "all methods": {"on_each_member's_sign": {"agree": 2, "disagree": 0}, "on_each_pair's_order": {"agree": 1, "disagree": 0}}, "HSE06-D3(BJ) against r²SCAN+rVV10": {"on_each_member's_sign": {"agree": 2, "disagree": 0}, "on_each_pair's_order": {"agree": 1, "disagree": 0}, "mean_difference": 0.21, "mean_absolute_difference_as_percent_of_the_mean_size": 11.4, "mean_absolute_difference_in_changes_between_members_as_percent_of_their_mean_size": 27.6}, "rev-vdW-DF2 against r²SCAN+rVV10": {"on_each_member's_sign": {"agree": 2, "disagree": 0}, "on_each_pair's_order": {"agree": 1, "disagree": 0}, "mean_difference": 0.065, "mean_absolute_difference_as_percent_of_the_mean_size": 3.5, "mean_absolute_difference_in_changes_between_members_as_percent_of_their_mean_size": 24.1}, "CCSD(T) on a cluster against r²SCAN+rVV10": {"on_each_member's_sign": {"agree": 2, "disagree": 0}, "on_each_pair's_order": {"agree": 1, "disagree": 0}, "mean_difference": 0.34, "mean_absolute_difference_as_percent_of_the_mean_size": 18.5, "mean_absolute_difference_in_changes_between_members_as_percent_of_their_mean_size": 6.9}, "RPBE against r²SCAN+rVV10": {"on_each_member's_sign": {"agree": 2, "disagree": 0}, "on_each_pair's_order": {"agree": 1, "disagree": 0}, "mean_difference": 0.3, "mean_absolute_difference_as_percent_of_the_mean_size": 16.3, "mean_absolute_difference_in_changes_between_members_as_percent_of_their_mean_size": 75.9}, "ωB97M-V on a cluster against r²SCAN+rVV10": {"on_each_member's_sign": {"agree": 2, "disagree": 0}, "on_each_pair's_order": {"agree": 1, "disagree": 0}, "mean_difference": 0.215, "mean_absolute_difference_as_percent_of_the_mean_size": 11.7, "mean_absolute_difference_in_changes_between_members_as_percent_of_their_mean_size": 3.4}}}, {"quantity": "the largest rise on the whole way from the reactants to the products, any desorption included, in eV", "methods_and_checks": ["Plane-wave PAW DFT on slabs in VASP 6.6.1, with no zero-point terms. A learned potential proposed the structures, r²SCAN+rVV10 converged them, and any other method is a single point on those. Where 17 saddles from the same search were set against experiments, mostly for small molecules on silicon and metals, r²SCAN+rVV10's energy from the gas was off by 0.38 eV on average (70% of their mean size), and too low in 16. Against seven measured activation energies of eliminations from silanes, halodisilanes and germanes in the gas, r²SCAN+rVV10 with zero-point terms was off by 0.18 eV on average (8%), and missed our mark on the changes between like reactions (0.28 eV off, or about 100% of their mean size). On those molecules ωB97M-V (7%) and CCSD(T) (5%) met our marks. The highest step of one atom's removal didn't predict the measured activation energies of eight whole etches of Si and SiO₂, and missed our mark. Three of those, all by halogens or their atoms, had a stage for which no path to a stable product was found, and the other five were off by 0.8 eV on average (about 80%). These checks, and any counts of repeated searches, are from calculations in our DFT code, another code. The quickest 26 of 28 steps that were searched afresh in both codes had the same sort of outcome, though in one a search found only a part of the path. Their r²SCAN+rVV10 barriers and other energies differed by a mean 0.018 eV (under 2%), and by at most 0.05 eV but for two reaction energies (0.13 and 0.28 eV), whose searches probably found different products. The other 2 weren't compared. RPBE has no dispersion term, so can put a state that dispersion binds, as it does a large adsorbed molecule, far too high. The methods' agreement is therefore also counted without it. A value “on a cluster” is a hybrid's on the slab, corrected to the named method on a cluster that is cut from it, and so isn't independent of that hybrid's."], "members": [{"member": "H₂O", "r²SCAN+rVV10": 1.69, "CCSD(T) on a cluster": 2.02, "HSE06-D3(BJ)": 1.94, "rev-vdW-DF2": 1.79, "RPBE": 2.1, "ωB97M-V on a cluster": 1.9}, {"member": "NH₃", "note": "Only a later part of the step has a saddle. In its adsorbed complex a proton is shared or has passed to a base."}, {"member": "none", "r²SCAN+rVV10": 1.98, "CCSD(T) on a cluster": 2.33, "HSE06-D3(BJ)": 2.15, "rev-vdW-DF2": 2.01, "RPBE": 2.17, "ωB97M-V on a cluster": 2.2}], "agreement": {"margin": 0.03, "all methods but CCSD(T) on a cluster and RPBE and ωB97M-V on a cluster": {"on_each_member's_sign": {"agree": 2, "disagree": 0}, "on_each_pair's_order": {"agree": 1, "disagree": 0}}, "all methods": {"on_each_member's_sign": {"agree": 2, "disagree": 0}, "on_each_pair's_order": {"agree": 1, "disagree": 0}}, "HSE06-D3(BJ) against r²SCAN+rVV10": {"on_each_member's_sign": {"agree": 2, "disagree": 0}, "on_each_pair's_order": {"agree": 1, "disagree": 0}, "mean_difference": 0.21, "mean_absolute_difference_as_percent_of_the_mean_size": 11.4, "mean_absolute_difference_in_changes_between_members_as_percent_of_their_mean_size": 27.6}, "rev-vdW-DF2 against r²SCAN+rVV10": {"on_each_member's_sign": {"agree": 2, "disagree": 0}, "on_each_pair's_order": {"agree": 1, "disagree": 0}, "mean_difference": 0.065, "mean_absolute_difference_as_percent_of_the_mean_size": 3.5, "mean_absolute_difference_in_changes_between_members_as_percent_of_their_mean_size": 24.1}, "CCSD(T) on a cluster against r²SCAN+rVV10": {"on_each_member's_sign": {"agree": 2, "disagree": 0}, "on_each_pair's_order": {"agree": 1, "disagree": 0}, "mean_difference": 0.34, "mean_absolute_difference_as_percent_of_the_mean_size": 18.5, "mean_absolute_difference_in_changes_between_members_as_percent_of_their_mean_size": 6.9}, "RPBE against r²SCAN+rVV10": {"on_each_member's_sign": {"agree": 2, "disagree": 0}, "on_each_pair's_order": {"agree": 1, "disagree": 0}, "mean_difference": 0.3, "mean_absolute_difference_as_percent_of_the_mean_size": 16.3, "mean_absolute_difference_in_changes_between_members_as_percent_of_their_mean_size": 75.9}, "ωB97M-V on a cluster against r²SCAN+rVV10": {"on_each_member's_sign": {"agree": 2, "disagree": 0}, "on_each_pair's_order": {"agree": 1, "disagree": 0}, "mean_difference": 0.215, "mean_absolute_difference_as_percent_of_the_mean_size": 11.7, "mean_absolute_difference_in_changes_between_members_as_percent_of_their_mean_size": 3.4}}}, {"quantity": "the saddle's energy from the gas, in eV", "methods_and_checks": ["Plane-wave PAW DFT on slabs in VASP 6.6.1, with no zero-point terms. A learned potential proposed the structures, r²SCAN+rVV10 converged them, and any other method is a single point on those. Where 17 saddles from the same search were set against experiments, mostly for small molecules on silicon and metals, r²SCAN+rVV10's energy from the gas was off by 0.38 eV on average (70% of their mean size), and too low in 16. Against seven measured activation energies of eliminations from silanes, halodisilanes and germanes in the gas, r²SCAN+rVV10 with zero-point terms was off by 0.18 eV on average (8%), and missed our mark on the changes between like reactions (0.28 eV off, or about 100% of their mean size). On those molecules ωB97M-V (7%) and CCSD(T) (5%) met our marks. The highest step of one atom's removal didn't predict the measured activation energies of eight whole etches of Si and SiO₂, and missed our mark. Three of those, all by halogens or their atoms, had a stage for which no path to a stable product was found, and the other five were off by 0.8 eV on average (about 80%). These checks, and any counts of repeated searches, are from calculations in our DFT code, another code. The quickest 26 of 28 steps that were searched afresh in both codes had the same sort of outcome, though in one a search found only a part of the path. Their r²SCAN+rVV10 barriers and other energies differed by a mean 0.018 eV (under 2%), and by at most 0.05 eV but for two reaction energies (0.13 and 0.28 eV), whose searches probably found different products. The other 2 weren't compared. RPBE has no dispersion term, so can put a state that dispersion binds, as it does a large adsorbed molecule, far too high. The methods' agreement is therefore also counted without it. A value “on a cluster” is a hybrid's on the slab, corrected to the named method on a cluster that is cut from it, and so isn't independent of that hybrid's."], "members": [{"member": "H₂O", "r²SCAN+rVV10": 0.25, "CCSD(T) on a cluster": 0.74, "HSE06-D3(BJ)": 0.54, "rev-vdW-DF2": 0.42, "RPBE": 1.2, "ωB97M-V on a cluster": 0.57}, {"member": "NH₃", "note": "Only a later part of the step has a saddle. In its adsorbed complex a proton is shared or has passed to a base."}, {"member": "none", "r²SCAN+rVV10": 1.22, "CCSD(T) on a cluster": 1.6, "HSE06-D3(BJ)": 1.42, "rev-vdW-DF2": 1.28, "RPBE": 1.68, "ωB97M-V on a cluster": 1.46}], "agreement": {"margin": 0.03, "all methods but CCSD(T) on a cluster and RPBE and ωB97M-V on a cluster": {"on_each_member's_sign": {"agree": 2, "disagree": 0}, "on_each_pair's_order": {"agree": 1, "disagree": 0}}, "all methods": {"on_each_member's_sign": {"agree": 2, "disagree": 0}, "on_each_pair's_order": {"agree": 1, "disagree": 0}}, "HSE06-D3(BJ) against r²SCAN+rVV10": {"on_each_member's_sign": {"agree": 2, "disagree": 0}, "on_each_pair's_order": {"agree": 1, "disagree": 0}, "mean_difference": 0.245, "mean_absolute_difference_as_percent_of_the_mean_size": 33.3, "mean_absolute_difference_in_changes_between_members_as_percent_of_their_mean_size": 9.3}, "rev-vdW-DF2 against r²SCAN+rVV10": {"on_each_member's_sign": {"agree": 2, "disagree": 0}, "on_each_pair's_order": {"agree": 1, "disagree": 0}, "mean_difference": 0.115, "mean_absolute_difference_as_percent_of_the_mean_size": 15.6, "mean_absolute_difference_in_changes_between_members_as_percent_of_their_mean_size": 11.3}, "CCSD(T) on a cluster against r²SCAN+rVV10": {"on_each_member's_sign": {"agree": 2, "disagree": 0}, "on_each_pair's_order": {"agree": 1, "disagree": 0}, "mean_difference": 0.435, "mean_absolute_difference_as_percent_of_the_mean_size": 59.2, "mean_absolute_difference_in_changes_between_members_as_percent_of_their_mean_size": 11.3}, "RPBE against r²SCAN+rVV10": {"on_each_member's_sign": {"agree": 2, "disagree": 0}, "on_each_pair's_order": {"agree": 1, "disagree": 0}, "mean_difference": 0.705, "mean_absolute_difference_as_percent_of_the_mean_size": 95.9, "mean_absolute_difference_in_changes_between_members_as_percent_of_their_mean_size": 50.5}, "ωB97M-V on a cluster against r²SCAN+rVV10": {"on_each_member's_sign": {"agree": 2, "disagree": 0}, "on_each_pair's_order": {"agree": 1, "disagree": 0}, "mean_difference": 0.28, "mean_absolute_difference_as_percent_of_the_mean_size": 38.1, "mean_absolute_difference_in_changes_between_members_as_percent_of_their_mean_size": 8.2}}}, {"quantity": "the adsorption energy, in eV", "methods_and_checks": ["Plane-wave PAW DFT on slabs in VASP 6.6.1, with no zero-point terms. A learned potential proposed the structures, r²SCAN+rVV10 converged them, and any other method is a single point on those. Where 17 saddles from the same search were set against experiments, mostly for small molecules on silicon and metals, r²SCAN+rVV10's energy from the gas was off by 0.38 eV on average (70% of their mean size), and too low in 16. Against seven measured activation energies of eliminations from silanes, halodisilanes and germanes in the gas, r²SCAN+rVV10 with zero-point terms was off by 0.18 eV on average (8%), and missed our mark on the changes between like reactions (0.28 eV off, or about 100% of their mean size). On those molecules ωB97M-V (7%) and CCSD(T) (5%) met our marks. The highest step of one atom's removal didn't predict the measured activation energies of eight whole etches of Si and SiO₂, and missed our mark. Three of those, all by halogens or their atoms, had a stage for which no path to a stable product was found, and the other five were off by 0.8 eV on average (about 80%). These checks, and any counts of repeated searches, are from calculations in our DFT code, another code. The quickest 26 of 28 steps that were searched afresh in both codes had the same sort of outcome, though in one a search found only a part of the path. Their r²SCAN+rVV10 barriers and other energies differed by a mean 0.018 eV (under 2%), and by at most 0.05 eV but for two reaction energies (0.13 and 0.28 eV), whose searches probably found different products. The other 2 weren't compared. RPBE has no dispersion term, so can put a state that dispersion binds, as it does a large adsorbed molecule, far too high. The methods' agreement is therefore also counted without it. A value “on a cluster” is a hybrid's on the slab, corrected to the named method on a cluster that is cut from it, and so isn't independent of that hybrid's."], "members": [{"member": "H₂O", "r²SCAN+rVV10": -1.44, "CCSD(T) on a cluster": -1.27, "HSE06-D3(BJ)": -1.39, "rev-vdW-DF2": -1.37, "RPBE": -0.9, "ωB97M-V on a cluster": -1.33}, {"member": "NH₃", "note": "Its own record lists a doubt. Its path starts with one bond already parted, for which no saddle was located. In its adsorbed complex a proton is shared or has passed to a base.", "r²SCAN+rVV10": -1.7, "CCSD(T) on a cluster": -1.4, "HSE06-D3(BJ)": -1.58, "rev-vdW-DF2": -1.62, "RPBE": -0.93, "ωB97M-V on a cluster": -1.49}, {"member": "none", "r²SCAN+rVV10": -0.77, "CCSD(T) on a cluster": -0.73, "HSE06-D3(BJ)": -0.74, "rev-vdW-DF2": -0.72, "RPBE": -0.49, "ωB97M-V on a cluster": -0.74}], "agreement": {"margin": 0.03, "all methods but CCSD(T) on a cluster and RPBE and ωB97M-V on a cluster": {"on_each_member's_sign": {"agree": 3, "disagree": 0}, "on_each_pair's_order": {"agree": 3, "disagree": 0}}, "all methods": {"on_each_member's_sign": {"agree": 3, "disagree": 0}, "on_each_pair's_order": {"agree": 2, "disagree": 0, "too_close_to_tell": 1}}, "HSE06-D3(BJ) against r²SCAN+rVV10": {"on_each_member's_sign": {"agree": 3, "disagree": 0}, "on_each_pair's_order": {"agree": 3, "disagree": 0}, "mean_difference": 0.0667, "mean_absolute_difference_as_percent_of_the_mean_size": 5.1, "mean_absolute_difference_in_changes_between_members_as_percent_of_their_mean_size": 9.7}, "rev-vdW-DF2 against r²SCAN+rVV10": {"on_each_member's_sign": {"agree": 3, "disagree": 0}, "on_each_pair's_order": {"agree": 3, "disagree": 0}, "mean_difference": 0.0667, "mean_absolute_difference_as_percent_of_the_mean_size": 5.1, "mean_absolute_difference_in_changes_between_members_as_percent_of_their_mean_size": 3.2}, "CCSD(T) on a cluster against r²SCAN+rVV10": {"on_each_member's_sign": {"agree": 3, "disagree": 0}, "on_each_pair's_order": {"agree": 3, "disagree": 0}, "mean_difference": 0.17, "mean_absolute_difference_as_percent_of_the_mean_size": 13.0, "mean_absolute_difference_in_changes_between_members_as_percent_of_their_mean_size": 28.0}, "RPBE against r²SCAN+rVV10": {"on_each_member's_sign": {"agree": 3, "disagree": 0}, "on_each_pair's_order": {"agree": 2, "disagree": 0, "too_close_to_tell": 1}, "mean_difference": 0.53, "mean_absolute_difference_as_percent_of_the_mean_size": 40.7, "mean_absolute_difference_in_changes_between_members_as_percent_of_their_mean_size": 52.7}, "ωB97M-V on a cluster against r²SCAN+rVV10": {"on_each_member's_sign": {"agree": 3, "disagree": 0}, "on_each_pair's_order": {"agree": 3, "disagree": 0}, "mean_difference": 0.117, "mean_absolute_difference_as_percent_of_the_mean_size": 9.0, "mean_absolute_difference_in_changes_between_members_as_percent_of_their_mean_size": 19.4}}}, {"quantity": "the reaction energy, in eV", "methods_and_checks": ["Plane-wave PAW DFT on slabs in VASP 6.6.1, with no zero-point terms. A learned potential proposed the structures, r²SCAN+rVV10 converged them, and any other method is a single point on those. Where 17 saddles from the same search were set against experiments, mostly for small molecules on silicon and metals, r²SCAN+rVV10's energy from the gas was off by 0.38 eV on average (70% of their mean size), and too low in 16. Against seven measured activation energies of eliminations from silanes, halodisilanes and germanes in the gas, r²SCAN+rVV10 with zero-point terms was off by 0.18 eV on average (8%), and missed our mark on the changes between like reactions (0.28 eV off, or about 100% of their mean size). On those molecules ωB97M-V (7%) and CCSD(T) (5%) met our marks. The highest step of one atom's removal didn't predict the measured activation energies of eight whole etches of Si and SiO₂, and missed our mark. Three of those, all by halogens or their atoms, had a stage for which no path to a stable product was found, and the other five were off by 0.8 eV on average (about 80%). These checks, and any counts of repeated searches, are from calculations in our DFT code, another code. The quickest 26 of 28 steps that were searched afresh in both codes had the same sort of outcome, though in one a search found only a part of the path. Their r²SCAN+rVV10 barriers and other energies differed by a mean 0.018 eV (under 2%), and by at most 0.05 eV but for two reaction energies (0.13 and 0.28 eV), whose searches probably found different products. The other 2 weren't compared. RPBE has no dispersion term, so can put a state that dispersion binds, as it does a large adsorbed molecule, far too high. The methods' agreement is therefore also counted without it. A value “on a cluster” is a hybrid's on the slab, corrected to the named method on a cluster that is cut from it, and so isn't independent of that hybrid's. A relay comes back unchanged, so it can't change this energy. Any differences here only show which forms of the surface and the product each case's search found."], "members": [{"member": "H₂O", "r²SCAN+rVV10": -1.07, "CCSD(T) on a cluster": -1.08, "HSE06-D3(BJ)": -0.93, "rev-vdW-DF2": -1.0, "RPBE": -1.28, "ωB97M-V on a cluster": -1.0}, {"member": "NH₃", "note": "Its own record lists a doubt. In its adsorbed complex a proton is shared or has passed to a base. It's to the lowest product found. The path's own is -1.02 eV in r²SCAN+rVV10.", "r²SCAN+rVV10": -1.07, "HSE06-D3(BJ)": -0.95, "rev-vdW-DF2": -1.0, "RPBE": -1.28}, {"member": "none", "r²SCAN+rVV10": -1.07, "CCSD(T) on a cluster": -1.08, "HSE06-D3(BJ)": -0.93, "rev-vdW-DF2": -1.0, "RPBE": -1.28, "ωB97M-V on a cluster": -1.0}], "agreement": {"margin": 0.03, "all methods but CCSD(T) on a cluster and RPBE and ωB97M-V on a cluster": {"on_each_member's_sign": {"agree": 3, "disagree": 0}, "on_each_pair's_order": {"agree": 0, "disagree": 0, "too_close_to_tell": 3}}, "all methods": {"on_each_member's_sign": {"agree": 3, "disagree": 0}, "on_each_pair's_order": {"agree": 0, "disagree": 0, "too_close_to_tell": 3}}, "HSE06-D3(BJ) against r²SCAN+rVV10": {"on_each_member's_sign": {"agree": 3, "disagree": 0}, "on_each_pair's_order": {"agree": 0, "disagree": 0, "too_close_to_tell": 3}, "mean_difference": 0.133, "mean_absolute_difference_as_percent_of_the_mean_size": 12.5, "mean_absolute_difference_in_changes_between_members_as_percent_of_their_mean_size": null}, "rev-vdW-DF2 against r²SCAN+rVV10": {"on_each_member's_sign": {"agree": 3, "disagree": 0}, "on_each_pair's_order": {"agree": 0, "disagree": 0, "too_close_to_tell": 3}, "mean_difference": 0.07, "mean_absolute_difference_as_percent_of_the_mean_size": 6.5, "mean_absolute_difference_in_changes_between_members_as_percent_of_their_mean_size": null}, "RPBE against r²SCAN+rVV10": {"on_each_member's_sign": {"agree": 3, "disagree": 0}, "on_each_pair's_order": {"agree": 0, "disagree": 0, "too_close_to_tell": 3}, "mean_difference": -0.21, "mean_absolute_difference_as_percent_of_the_mean_size": 19.6, "mean_absolute_difference_in_changes_between_members_as_percent_of_their_mean_size": null}, "CCSD(T) on a cluster against r²SCAN+rVV10": {"on_each_member's_sign": {"agree": 2, "disagree": 0}, "on_each_pair's_order": {"agree": 0, "disagree": 0, "too_close_to_tell": 1}, "mean_difference": -0.01, "mean_absolute_difference_as_percent_of_the_mean_size": 0.9, "mean_absolute_difference_in_changes_between_members_as_percent_of_their_mean_size": null}, "ωB97M-V on a cluster against r²SCAN+rVV10": {"on_each_member's_sign": {"agree": 2, "disagree": 0}, "on_each_pair's_order": {"agree": 0, "disagree": 0, "too_close_to_tell": 1}, "mean_difference": 0.07, "mean_absolute_difference_as_percent_of_the_mean_size": 6.5, "mean_absolute_difference_in_changes_between_members_as_percent_of_their_mean_size": null}}}]}